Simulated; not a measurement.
{"formula": "CrPaRuO6", "space_group": "P-31c", "property": "relaxed structure and formation energy", "method": {"name": "r²SCAN+U (U = 1 eV on Cr)", "program": "dft", "known_error": "On oxides and halides with a U in our tests, it missed measured formation enthalpies by 0.03 eV per atom and volumes by 1% on average."}, "notes": ["A learned potential took the relaxation's first steps, and DFT finished it. No distortion of lower symmetry was looked for, except any that an order of spins or orbitals brings, so the crystal may be unstable against one.", "The values with spin–orbit coupling rest on a further run, with no atom moved and the spins started along c. All the others leave it out. With Pa to Cm we haven't tested the coupling's effect on the formation energy against measurement, and it can differ much between functionals and between programs.", "The hull is built from a list of measured and predicted phases of these elements, in the same method. Most of those were relaxed by a learned potential and then loosely by DFT, which in a few left the potential's cell as it was.", "The energies of the metals with a U, and of O₂, F₂ and Cl₂, each have a shift that is fitted to measured formation enthalpies.", "Through its 6 O, Cr shares edges with 3 Pa, and corners with 6 Ru. Through its 6 O, Pa shares edges with 3 Cr, and corners with 6 Ru. Through its 6 O, Ru shares corners with 6 Cr and 6 Pa.", "Our list of phases has no other structure of this formula, so none was compared.", "Few compounds of Pa have been made, so a missing competing phase is likelier than usual.", "Protactinium has no stable isotope, so this crystal is radioactive.", "The magnetic orders were compared without spin–orbit coupling, which is strong on Ru, and can change which is lowest.", "r²SCAN+U can choose the wrong magnetic order, or give one to a crystal that really has none."], "caution": "Some of these results are doubtful; see the notes after them.", "structure": {"cell": {"a": 5.266, "c": 8.619}, "sites": [["Cr", "2c", "1/3", "2/3", 0.25], ["Pa", "2d", "2/3", "1/3", 0.25], ["Ru", "2b", 0, 0, 0], ["O", "12i", 0.0273, 0.3371, 0.1251]], "relaxed_in": "r²SCAN+U (U = 1 eV on Cr)", "before_relaxation": {"source": "a calculated one from the Alexandria database", "space_group": "P-31c", "cell": {"a": 5.327, "c": 8.77}, "sites": [["Cr", "2c", "1/3", "2/3", 0.25], ["Pa", "2d", "2/3", "1/3", 0.25], ["Ru", "2b", 0, 0, 0], ["O", "12i", 0.0205, 0.3326, 0.1257]]}}, "values": {"formation_energy_eV_per_atom": -2.42, "energy_above_hull_meV_per_atom": 213, "band_gap_eV": 0.22, "gap_is_direct": false, "least_direct_gap_eV": 0.25, "density_g_per_cm3": 7.7, "volume_Å3_per_atom": 11.5, "magnetic_order": "ferrimagnetic", "kind_of_order_is_decided_in_this_method": false, "net_moment_μB_per_formula_unit": 1.0, "formation_energy_with_spin_orbit_eV_per_atom": -2.434, "band_gap_with_spin_orbit_eV": 0.22, "dimensions_of_bonding": 3, "is_polar": false, "nearest_neighbours_Å": {"Cr–O": 1.99, "Ru–O": 2.02, "Pa–O": 2.17}, "neighbours": {"Cr": "6 O at 1.99 Å [CrO₆ octahedron, angles 82 to 94°]", "Pa": "6 O at 2.17 Å [PaO₆ octahedron, angles 82 to 98°]", "Ru": "6 O at 2.02 Å [RuO₆ octahedron, angles 86 to 94°]", "O": "1 Cr at 1.99 Å, 1 Ru at 2.02 Å and 1 Pa at 2.17 Å"}, "shortest_distances_of_other_pairs_Å": {"Cr–Pa": 3.04, "Cr–Ru": 3.73, "Pa–Ru": 3.73}, "lowest_mixture_of_other_formulas": [{"formula": "CrPaO4", "space_group": "Pbcn", "share_of_atoms": 0.667, "formation_energy_eV_per_atom": -3.303, "structure_is_by_analogy": true}, {"formula": "RuO2", "space_group": "P4_2/mnm", "share_of_atoms": 0.333, "formation_energy_eV_per_atom": -1.292, "structure_is_from": "the Materials Project"}], "energy_above_that_mixture_meV_per_atom": 213}, "notes_on_the_results": {"notes": ["The formation energy is relative to Cr's fitted energy, tetragonal Pa, hcp Ru and O₂'s fitted energy.", "The magnetic order is undecided, since the states that were compared may fill their orbitals differently.", "A distortion to a lower symmetry strains the crystal by up to 0.8% and shifts atoms by up to 0.02 Å, which is averaged out in the structure that is given. Before that averaging, Ru has 6 O (2 at 1.99, 2 at 2.03 and 2 at 2.04 Å).", "Occupations of the d shells' natural orbitals, out of 1 for each spin, with U = 1 eV on Cr: Cr, majority 0.96, 0.95 × 2, 0.34, 0.33 and minority 0.25 × 2, 0.10 × 3.", "The electrons with a U may settle in several states, and this is the lowest that a search found in this cell.", "The band gap is indirect, from a point near k = (0.28, 0.28, 0.36) to a point near k = (0.2, 0.17, 0.31). At their nearest, the two edges' k-points lie 0.22 Å⁻¹ apart. Both edges of the gap belong to the majority spin. The least direct gap within one spin lies at a point near k = (0.23, 0.23, 0.33). Here k is in the reciprocal axes of the conventional cell.", "Spin–orbit coupling changes the gap by at most a third, and on average narrows the direct gaps by under a third of the least one, so the bands are taken not to be inverted by it.", "The crystal has moments on Ru, which has no U, and in our tests on such compounds so narrow a gap in r²SCAN+U was typically a seventh of HSE06's."]}, "run_times": {"relaxation_and_ground_state": ["The learned potential PET-OMat, first guess at the structure, which DFT may not use (18 atoms): 13 s on 4 vCPUs (Intel Xeon).", "r²SCAN+U single point, 10 runs: from 21 s (18 atoms, 196 k-points, light settings) to 95 s (36 atoms, 12 k-points, spin-polarised, light settings) on 4 vCPUs (Intel Xeon), summing to 8.8 min.", "r²SCAN+U single point, 25 runs (spin-polarised): from 7 s (18 atoms, 196 k-points, light settings) to 5.4 min (36 atoms, 300 k-points) on 16 vCPUs, summing to 28 min.", "r²SCAN+U search for the lowest filling of the orbitals, 2 runs (spin-polarised, light settings): 62 s (36 atoms, 12 k-points) and 3.7 min (18 atoms, 18 k-points) on 4 vCPUs (Intel Xeon).", "r²SCAN+U relaxation, 7 runs (spin-polarised): from 87 s (18 atoms, 245 k-points, 5 steps) to 14 min (36 atoms, 54 k-points, 10 steps) on 16 vCPUs, summing to 32 min.", "r²SCAN+U single point with band energies, 4 runs (18 atoms, spin-polarised): from 27 s (60 k-points, bands at 18 k-points) to 53 s (180 k-points, bands at 20 k-points) on 16 vCPUs, summing to 2.6 min.", "r²SCAN+U+SOC single point with band energies, 2 runs (18 atoms, 60 k-points): 95 s (bands at 18 k-points) and 7.2 min (with a search for the band edges over many further k-points) on 16 vCPUs (AMD EPYC).", "Together these used 20 vCPU-hours."]}}